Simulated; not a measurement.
{"series": "Wet etching of SiH–H on an edge of a ten-atom cage cut from silicon and capped with H, as on a (100) face, with 3 further water molecules", "what_changes": "the etchant", "about": "These values are gathered from the members' own records, and the series may have further members that aren't given here. A pair of members is compared in the methods that have both. The methods disagree on it if two put it in opposite orders, each by more than any stated margin, and it's otherwise too close to tell if one is within that margin. Signs are counted likewise. A percentage is null where the mean size is within the margin. Agreement between methods doesn't show that they're right.", "quantities": [{"quantity": "the free-energy barrier at 25 °C, in kJ/mol, as the largest rise from the separate reactants, their complex or an intermediate", "methods_and_checks": ["Each cluster is a free molecule, whose name gives the bond that breaks after a dash, or as atoms 1 and 2 of its SMILES, and one step's rate isn't a film's etch rate. The functionals' values are def2-TZVPD single points by PySCF 2.15.1, in SMD water unless another continuum is named, on B3LYP-D4's structures, which a learned potential proposed, and with B3LYP-D4's vibrations. Any CCSD(T) is Psi4 1.11's DLPNO, with MP2's correction to the basis limit and ωB97M-V's solvation. The separate reactants are the cluster alone, and the etchant with its waters, each at 1 mol/L but for water, which is pure. Every method's barrier is along the path whose top is the lowest found by ωB97M-V, though it may start from a minimum beside that path, and every method's highest free energy is on that same path, which needn't be the lowest by the other methods. These calculations missed their check against measurements. ωB97M-V's barriers are 13 kJ/mol (17%) off on average for molecules in water, and order 49 of 53 clearly different pairs rightly, but its differences are about as far off as the measured ones are large. Against films' etch rates it's 27 kJ/mol (30%) off for Si, Ge and their compounds, and 44 (54%) too low for metals' oxides. It orders only 24 of 35 clear pairs of films rightly, and wrongly makes nitride faster than silica in dilute HF, and Ge slower than Si in H₂O₂.", {"for": ["OH⁻", "H₃O⁺ (hydrolysis)", "water, helped by H₃PO₄", "water, helped by NH₃", "OH⁻ with N(CH₃)₄⁺"], "about": "Water's own path also runs in such a bath, so a barrier above water's doesn't mean that this etchant slows the step."}, {"for": ["H₃O⁺ (hydrolysis)"], "about": "H₃O⁺ has to stay beside the bond, and one of its own few waters attacks, so its barrier is probably higher than in a bath. "}, {"for": ["HF with H₃O⁺", "F⁻ with NH₄⁺", "HF₂⁻ with NH₄⁺", "OH⁻ with N(CH₃)₄⁺", "H₂O₂ with HF, as an oxidant", "H₂O₂ with F⁻, as an oxidant", "H₂O₂ with NH₃, as an oxidant", "H₂O₂ with HCl, as an oxidant", "peracetic acid with HF, as an oxidant", "H₂SO₅, as an oxidant"], "about": "The etchant's parts start together, and the cost of bringing them together from a dilute bath is left out."}, {"for": ["H₂O₂, as an oxidant", "HO₂⁻, as an oxidant", "peracetic acid, as an oxidant", "H₂O₂ with HF, as an oxidant", "H₂O₂ with F⁻, as an oxidant", "H₂O₂ with NH₃, as an oxidant", "H₂O₂ with HCl, as an oxidant", "peracetic acid with HF, as an oxidant", "H₂SO₅, as an oxidant"], "about": "In our oxidations by peroxides, ωB97M-V is on average 14 kJ/mol (about 12% of the barrier) above CCSD(T) at 100 highest saddles whose O–O is over 1.7 Å, by up to 49, but on average level with it at 292 shorter ones. So a barrier with a long O–O is probably too high, and its choice between two mechanisms with unlike O–O lengths is unreliable."}, {"for": ["H₂O₂, as an oxidant", "HO₂⁻, as an oxidant", "peracetic acid, as an oxidant", "H₂O₂ with HF, as an oxidant", "H₂O₂ with F⁻, as an oxidant", "H₂O₂ with NH₃, as an oxidant", "H₂O₂ with HCl, as an oxidant", "peracetic acid with HF, as an oxidant", "H₂SO₅, as an oxidant", "ClO⁻, as an oxidant"], "about": "The products' complex is the lowest oxidised form that was found, which may lie further steps beyond the last saddle."}, {"for": ["ClO⁻, as an oxidant"], "about": "The search sought only the transfer of the oxidant's O, and not of its Cl, which may be much faster."}], "members": [{"member": "water", "note": "Direct.", "ωB97M-V": 134.1, "PBE0-D3(BJ)": 119.8, "r²SCAN-D4": 110.3, "LC-ωPBE-D3(BJ)": 134.2, "ωB97M-V in C-PCM": 144.4}, {"member": "OH⁻", "note": "Associative.", "ωB97M-V": 64.7, "PBE0-D3(BJ)": 68.6, "r²SCAN-D4": 63.5, "LC-ωPBE-D3(BJ)": 73.9, "ωB97M-V in C-PCM": 67.5}, {"member": "H₃O⁺ (hydrolysis)", "note": "Direct.", "PBE0-D3(BJ)": 128.9, "r²SCAN-D4": 126.1, "LC-ωPBE-D3(BJ)": 131.9, "ωB97M-V in C-PCM": 140.6}, {"member": "HF", "note": "Associative.", "ωB97M-V": 79.8, "PBE0-D3(BJ)": 77.2, "r²SCAN-D4": 75.2, "LC-ωPBE-D3(BJ)": 85.7, "ωB97M-V in C-PCM": 97.6}, {"member": "F⁻", "note": "Associative.", "ωB97M-V": 118.3, "PBE0-D3(BJ)": 113.4, "r²SCAN-D4": 103.1, "LC-ωPBE-D3(BJ)": 121.7, "ωB97M-V in C-PCM": 118.8}, {"member": "HF₂⁻", "note": "Associative.", "ωB97M-V": 92.3, "PBE0-D3(BJ)": 93.3, "r²SCAN-D4": 84.1, "LC-ωPBE-D3(BJ)": 96.5, "ωB97M-V in C-PCM": 103.2}, {"member": "HF with H₃O⁺", "note": "Direct. Its zero leaves out the coming together of HF and H₃O⁺ from a dilute bath, whose free energy is +21 kJ/mol by ωB97M-V at 1 mol/L, from three waters round each.", "ωB97M-V": 98.7, "PBE0-D3(BJ)": 97.4, "r²SCAN-D4": 91.7, "LC-ωPBE-D3(BJ)": 100.4, "ωB97M-V in C-PCM": 114.2}, {"member": "F⁻ with NH₄⁺", "note": "Direct. Its zero leaves out the coming together of F⁻ and NH₄⁺ from a dilute bath, whose free energy is −6 kJ/mol by ωB97M-V at 1 mol/L, from three waters round each. Its record lists a doubt.", "ωB97M-V": 107.9, "PBE0-D3(BJ)": 101.6, "r²SCAN-D4": 96.9, "LC-ωPBE-D3(BJ)": 113.5, "ωB97M-V in C-PCM": 107.4}, {"member": "HF₂⁻ with NH₄⁺", "note": "Associative. Its zero leaves out the coming together of HF₂⁻ and NH₄⁺ from a dilute bath, whose free energy is +11 kJ/mol by ωB97M-V at 1 mol/L, from three waters round each.", "ωB97M-V": 84.2, "PBE0-D3(BJ)": 85.0, "r²SCAN-D4": 77.3, "LC-ωPBE-D3(BJ)": 88.6, "ωB97M-V in C-PCM": 90.6}, {"member": "water, helped by H₃PO₄", "note": "Direct.", "ωB97M-V": 141.2, "PBE0-D3(BJ)": 131.6, "r²SCAN-D4": 127.2, "LC-ωPBE-D3(BJ)": 134.6, "ωB97M-V in C-PCM": 154.6}, {"member": "water, helped by NH₃", "note": "Associative.", "ωB97M-V": 95.7, "PBE0-D3(BJ)": 82.2, "r²SCAN-D4": 79.4, "LC-ωPBE-D3(BJ)": 91.1, "ωB97M-V in C-PCM": 100.9}, {"member": "OH⁻ with N(CH₃)₄⁺", "note": "Associative. Its zero leaves out the coming together of C₄H₁₂N⁺ and OH⁻ from a dilute bath, whose free energy is +6 kJ/mol by ωB97M-V at 1 mol/L, from three waters round each. Its record lists a doubt.", "ωB97M-V": 51.0, "PBE0-D3(BJ)": 53.7, "r²SCAN-D4": 54.5, "LC-ωPBE-D3(BJ)": 57.4, "ωB97M-V in C-PCM": 54.0}, {"member": "NH₂O⁻", "note": "Associative.", "ωB97M-V": 73.5, "PBE0-D3(BJ)": 72.0, "r²SCAN-D4": 65.6, "LC-ωPBE-D3(BJ)": 76.0, "ωB97M-V in C-PCM": 76.3}, {"member": "H₂O₂, as an oxidant", "note": "Oxidation in several steps.", "ωB97M-V": 137.2, "PBE0-D3(BJ)": 123.1, "r²SCAN-D4": 94.2, "LC-ωPBE-D3(BJ)": 158.4, "ωB97M-V in C-PCM": 142.9}, {"member": "HO₂⁻, as an oxidant", "note": "Oxidation in several steps.", "ωB97M-V": 90.5, "PBE0-D3(BJ)": 74.9, "r²SCAN-D4": 46.7, "LC-ωPBE-D3(BJ)": 115.5, "ωB97M-V in C-PCM": 84.5}, {"member": "peracetic acid, as an oxidant", "note": "Oxidation in several steps.", "ωB97M-V": 134.5, "PBE0-D3(BJ)": 114.7, "LC-ωPBE-D3(BJ)": 155.3, "ωB97M-V in C-PCM": 149.0}, {"member": "H₂O₂ with HF, as an oxidant", "note": "Oxidation in one step. Its zero leaves out the coming together of HF and H₂O₂ from a dilute bath, whose free energy is +10 kJ/mol by ωB97M-V at 1 mol/L, from three waters round each.", "ωB97M-V": 138.1, "PBE0-D3(BJ)": 122.6, "r²SCAN-D4": 93.4, "LC-ωPBE-D3(BJ)": 157.1, "ωB97M-V in C-PCM": 146.9}, {"member": "H₂O₂ with F⁻, as an oxidant", "note": "Oxidation in several steps. Its zero leaves out the coming together of F⁻ and H₂O₂ from a dilute bath, whose free energy is −6 kJ/mol by ωB97M-V at 1 mol/L, from three waters round each.", "ωB97M-V": 143.4, "PBE0-D3(BJ)": 123.7, "r²SCAN-D4": 88.6, "LC-ωPBE-D3(BJ)": 169.9, "ωB97M-V in C-PCM": 132.9}, {"member": "H₂O₂ with NH₃, as an oxidant", "note": "Oxidation in several steps. Its zero leaves out the coming together of NH₃ and H₂O₂ from a dilute bath, whose free energy is +3 kJ/mol by ωB97M-V at 1 mol/L, from three waters round each.", "ωB97M-V": 108.8, "PBE0-D3(BJ)": 91.9, "r²SCAN-D4": 60.5, "LC-ωPBE-D3(BJ)": 131.4, "ωB97M-V in C-PCM": 115.6}, {"member": "H₂O₂ with HCl, as an oxidant", "note": "Oxidation in one step. Its zero leaves out the coming together of Cl⁻, H₃O⁺ and H₂O₂ from a dilute bath, whose free energy is +42 kJ/mol by ωB97M-V at 1 mol/L, from three waters round each.", "ωB97M-V": 140.4, "PBE0-D3(BJ)": 115.3, "r²SCAN-D4": 83.1, "LC-ωPBE-D3(BJ)": 160.8, "ωB97M-V in C-PCM": 141.9}, {"member": "peracetic acid with HF, as an oxidant", "note": "Oxidation in one step. Its zero leaves out the coming together of C₂H₄O₃ and HF from a dilute bath, whose free energy is +7 kJ/mol by ωB97M-V at 1 mol/L, from three waters round each. Its record lists a doubt.", "ωB97M-V": 132.9, "PBE0-D3(BJ)": 110.2, "r²SCAN-D4": 81.1, "LC-ωPBE-D3(BJ)": 150.2, "ωB97M-V in C-PCM": 143.4}, {"member": "H₂SO₅, as an oxidant", "note": "Oxidation in one step. Its zero leaves out the coming together of HSO₅⁻ and H₃O⁺ from a dilute bath, whose free energy is +20 kJ/mol by ωB97M-V at 1 mol/L, from three waters round each. Its record lists a doubt.", "ωB97M-V": 139.8, "PBE0-D3(BJ)": 105.9, "r²SCAN-D4": 76.2, "LC-ωPBE-D3(BJ)": 153.8, "ωB97M-V in C-PCM": 152.1}, {"member": "ClO⁻, as an oxidant", "note": "Oxidation in several steps.", "ωB97M-V": 94.5, "PBE0-D3(BJ)": 74.4, "r²SCAN-D4": 45.0, "LC-ωPBE-D3(BJ)": 123.7, "ωB97M-V in C-PCM": 88.8}]}, {"quantity": "the path's highest free energy above the separate reactants at 25 °C, in kJ/mol", "methods_and_checks": ["Each cluster is a free molecule, whose name gives the bond that breaks after a dash, or as atoms 1 and 2 of its SMILES, and one step's rate isn't a film's etch rate. The functionals' values are def2-TZVPD single points by PySCF 2.15.1, in SMD water unless another continuum is named, on B3LYP-D4's structures, which a learned potential proposed, and with B3LYP-D4's vibrations. Any CCSD(T) is Psi4 1.11's DLPNO, with MP2's correction to the basis limit and ωB97M-V's solvation. The separate reactants are the cluster alone, and the etchant with its waters, each at 1 mol/L but for water, which is pure. Every method's barrier is along the path whose top is the lowest found by ωB97M-V, though it may start from a minimum beside that path, and every method's highest free energy is on that same path, which needn't be the lowest by the other methods. These calculations missed their check against measurements. ωB97M-V's barriers are 13 kJ/mol (17%) off on average for molecules in water, and order 49 of 53 clearly different pairs rightly, but its differences are about as far off as the measured ones are large. Against films' etch rates it's 27 kJ/mol (30%) off for Si, Ge and their compounds, and 44 (54%) too low for metals' oxides. It orders only 24 of 35 clear pairs of films rightly, and wrongly makes nitride faster than silica in dilute HF, and Ge slower than Si in H₂O₂.", {"for": ["OH⁻", "H₃O⁺ (hydrolysis)", "water, helped by H₃PO₄", "water, helped by NH₃", "OH⁻ with N(CH₃)₄⁺"], "about": "Water's own path also runs in such a bath, so a barrier above water's doesn't mean that this etchant slows the step."}, {"for": ["H₃O⁺ (hydrolysis)"], "about": "H₃O⁺ has to stay beside the bond, and one of its own few waters attacks, so its barrier is probably higher than in a bath. "}, {"for": ["HF with H₃O⁺", "F⁻ with NH₄⁺", "HF₂⁻ with NH₄⁺", "OH⁻ with N(CH₃)₄⁺", "H₂O₂ with HF, as an oxidant", "H₂O₂ with F⁻, as an oxidant", "H₂O₂ with NH₃, as an oxidant", "H₂O₂ with HCl, as an oxidant", "peracetic acid with HF, as an oxidant", "H₂SO₅, as an oxidant"], "about": "The etchant's parts start together, and the cost of bringing them together from a dilute bath is left out."}, {"for": ["H₂O₂, as an oxidant", "HO₂⁻, as an oxidant", "peracetic acid, as an oxidant", "H₂O₂ with HF, as an oxidant", "H₂O₂ with F⁻, as an oxidant", "H₂O₂ with NH₃, as an oxidant", "H₂O₂ with HCl, as an oxidant", "peracetic acid with HF, as an oxidant", "H₂SO₅, as an oxidant"], "about": "In our oxidations by peroxides, ωB97M-V is on average 14 kJ/mol (about 12% of the barrier) above CCSD(T) at 100 highest saddles whose O–O is over 1.7 Å, by up to 49, but on average level with it at 292 shorter ones. So a barrier with a long O–O is probably too high, and its choice between two mechanisms with unlike O–O lengths is unreliable."}, {"for": ["H₂O₂, as an oxidant", "HO₂⁻, as an oxidant", "peracetic acid, as an oxidant", "H₂O₂ with HF, as an oxidant", "H₂O₂ with F⁻, as an oxidant", "H₂O₂ with NH₃, as an oxidant", "H₂O₂ with HCl, as an oxidant", "peracetic acid with HF, as an oxidant", "H₂SO₅, as an oxidant", "ClO⁻, as an oxidant"], "about": "The products' complex is the lowest oxidised form that was found, which may lie further steps beyond the last saddle."}, {"for": ["ClO⁻, as an oxidant"], "about": "The search sought only the transfer of the oxidant's O, and not of its Cl, which may be much faster."}], "members": [{"member": "water", "ωB97M-V": 134.1, "PBE0-D3(BJ)": 119.8, "r²SCAN-D4": 110.3, "LC-ωPBE-D3(BJ)": 134.2, "ωB97M-V in C-PCM": 144.4}, {"member": "OH⁻", "ωB97M-V": 64.7, "PBE0-D3(BJ)": 68.6, "r²SCAN-D4": 63.5, "LC-ωPBE-D3(BJ)": 73.9, "ωB97M-V in C-PCM": 67.5}, {"member": "H₃O⁺ (hydrolysis)", "PBE0-D3(BJ)": 128.9, "r²SCAN-D4": 126.1, "LC-ωPBE-D3(BJ)": 131.9, "ωB97M-V in C-PCM": 140.6}, {"member": "HF", "ωB97M-V": 79.8, "PBE0-D3(BJ)": 77.2, "r²SCAN-D4": 75.2, "LC-ωPBE-D3(BJ)": 85.7, "ωB97M-V in C-PCM": 97.6}, {"member": "F⁻", "ωB97M-V": 118.3, "PBE0-D3(BJ)": 113.4, "r²SCAN-D4": 103.1, "LC-ωPBE-D3(BJ)": 121.7, "ωB97M-V in C-PCM": 118.8}, {"member": "HF₂⁻", "ωB97M-V": 92.3, "PBE0-D3(BJ)": 93.3, "r²SCAN-D4": 84.1, "LC-ωPBE-D3(BJ)": 96.5, "ωB97M-V in C-PCM": 103.2}, {"member": "HF with H₃O⁺", "ωB97M-V": 98.7, "PBE0-D3(BJ)": 97.4, "r²SCAN-D4": 91.7, "LC-ωPBE-D3(BJ)": 100.4, "ωB97M-V in C-PCM": 114.2}, {"member": "F⁻ with NH₄⁺", "ωB97M-V": 107.9, "PBE0-D3(BJ)": 101.6, "r²SCAN-D4": 96.9, "LC-ωPBE-D3(BJ)": 113.5, "ωB97M-V in C-PCM": 107.4}, {"member": "HF₂⁻ with NH₄⁺", "ωB97M-V": 84.2, "PBE0-D3(BJ)": 85.0, "r²SCAN-D4": 77.3, "LC-ωPBE-D3(BJ)": 88.6, "ωB97M-V in C-PCM": 90.6}, {"member": "water, helped by H₃PO₄", "ωB97M-V": 141.2, "PBE0-D3(BJ)": 131.6, "r²SCAN-D4": 127.2, "LC-ωPBE-D3(BJ)": 134.6, "ωB97M-V in C-PCM": 154.6}, {"member": "water, helped by NH₃", "ωB97M-V": 95.7, "PBE0-D3(BJ)": 82.2, "r²SCAN-D4": 79.4, "LC-ωPBE-D3(BJ)": 91.1, "ωB97M-V in C-PCM": 100.9}, {"member": "OH⁻ with N(CH₃)₄⁺", "ωB97M-V": 51.0, "PBE0-D3(BJ)": 53.7, "r²SCAN-D4": 54.5, "LC-ωPBE-D3(BJ)": 57.4, "ωB97M-V in C-PCM": 54.0}, {"member": "NH₂O⁻", "ωB97M-V": 73.5, "PBE0-D3(BJ)": 72.0, "r²SCAN-D4": 65.6, "LC-ωPBE-D3(BJ)": 76.0, "ωB97M-V in C-PCM": 76.3}, {"member": "H₂O₂, as an oxidant", "ωB97M-V": 137.2, "PBE0-D3(BJ)": 123.1, "r²SCAN-D4": 94.2, "LC-ωPBE-D3(BJ)": 158.4, "ωB97M-V in C-PCM": 142.9}, {"member": "HO₂⁻, as an oxidant", "ωB97M-V": 90.5, "PBE0-D3(BJ)": 74.9, "r²SCAN-D4": 46.7, "LC-ωPBE-D3(BJ)": 115.5, "ωB97M-V in C-PCM": 84.5}, {"member": "peracetic acid, as an oxidant", "ωB97M-V": 134.5, "PBE0-D3(BJ)": 114.7, "LC-ωPBE-D3(BJ)": 155.3, "ωB97M-V in C-PCM": 149.0}, {"member": "H₂O₂ with HF, as an oxidant", "ωB97M-V": 138.1, "PBE0-D3(BJ)": 122.6, "r²SCAN-D4": 93.4, "LC-ωPBE-D3(BJ)": 157.1, "ωB97M-V in C-PCM": 146.9}, {"member": "H₂O₂ with F⁻, as an oxidant", "ωB97M-V": 143.4, "PBE0-D3(BJ)": 123.7, "r²SCAN-D4": 88.6, "LC-ωPBE-D3(BJ)": 169.9, "ωB97M-V in C-PCM": 132.9}, {"member": "H₂O₂ with NH₃, as an oxidant", "ωB97M-V": 108.8, "PBE0-D3(BJ)": 91.9, "r²SCAN-D4": 60.5, "LC-ωPBE-D3(BJ)": 131.4, "ωB97M-V in C-PCM": 115.6}, {"member": "H₂O₂ with HCl, as an oxidant", "ωB97M-V": 140.4, "PBE0-D3(BJ)": 115.3, "r²SCAN-D4": 83.1, "LC-ωPBE-D3(BJ)": 160.8, "ωB97M-V in C-PCM": 141.9}, {"member": "peracetic acid with HF, as an oxidant", "ωB97M-V": 132.9, "PBE0-D3(BJ)": 110.2, "r²SCAN-D4": 81.1, "LC-ωPBE-D3(BJ)": 150.2, "ωB97M-V in C-PCM": 143.4}, {"member": "H₂SO₅, as an oxidant", "ωB97M-V": 139.8, "PBE0-D3(BJ)": 105.9, "r²SCAN-D4": 76.2, "LC-ωPBE-D3(BJ)": 153.8, "ωB97M-V in C-PCM": 152.1}, {"member": "ClO⁻, as an oxidant", "ωB97M-V": 94.5, "PBE0-D3(BJ)": 74.4, "r²SCAN-D4": 45.0, "LC-ωPBE-D3(BJ)": 123.7, "ωB97M-V in C-PCM": 88.8}]}, {"quantity": "the free energy of the whole reaction with the neutral reagent, between separate molecules with no explicit water at 25 °C, in kJ/mol", "methods_and_checks": ["Each cluster is a free molecule, whose name gives the bond that breaks after a dash, or as atoms 1 and 2 of its SMILES, and one step's rate isn't a film's etch rate. The functionals' values are def2-TZVPD single points by PySCF 2.15.1, in SMD water unless another continuum is named, on B3LYP-D4's structures, which a learned potential proposed, and with B3LYP-D4's vibrations. Any CCSD(T) is Psi4 1.11's DLPNO, with MP2's correction to the basis limit and ωB97M-V's solvation. The separate reactants are the cluster alone, and the etchant with its waters, each at 1 mol/L but for water, which is pure.", "Against eight measured equilibria, ωB97M-V's net reactions are 28 kJ/mol (109%) too favourable for the four in which HF replaces a borate's OH, and 6 (47%) off on average for the rest.", {"for": ["HF"], "about": "Against the NBS tables (Wagman et al., J. Phys. Chem. Ref. Data 11, Suppl. 2, 1982), ωB97M-V in SMD hydrates a lone HF 14 kJ/mol (43%) too weakly, and a water 4 kJ/mol (16%) too strongly, which by itself makes the side with HF too high."}], "members": [{"member": "water", "ωB97M-V": -44.1, "PBE0-D3(BJ)": -36.7, "r²SCAN-D4": -48.2, "LC-ωPBE-D3(BJ)": -39.9, "CCSD(T)": -41.1, "ωB97M-V in C-PCM": -51.5}, {"member": "HF", "ωB97M-V": -75.1, "PBE0-D3(BJ)": -65.8, "r²SCAN-D4": -80.7, "LC-ωPBE-D3(BJ)": -69.3, "CCSD(T)": -71.6, "ωB97M-V in C-PCM": -79.5}, {"member": "H₂O₂, as an oxidant", "ωB97M-V": -401.6, "PBE0-D3(BJ)": -395.0, "r²SCAN-D4": -397.4, "LC-ωPBE-D3(BJ)": -402.0, "CCSD(T)": -411.4, "ωB97M-V in C-PCM": -399.1}, {"member": "peracetic acid, as an oxidant", "ωB97M-V": -404.9, "PBE0-D3(BJ)": -396.0, "r²SCAN-D4": -391.3, "LC-ωPBE-D3(BJ)": -406.4, "CCSD(T)": -412.1, "ωB97M-V in C-PCM": -400.5}, {"member": "H₂SO₅, as an oxidant", "ωB97M-V": -423.8, "PBE0-D3(BJ)": -417.0, "r²SCAN-D4": -412.0, "LC-ωPBE-D3(BJ)": -427.7, "CCSD(T)": -431.3, "ωB97M-V in C-PCM": -420.4}], "agreement": {"margin": 4.0, "all methods": {"on_each_member's_sign": {"agree": 5, "disagree": 0}, "on_each_pair's_order": {"agree": 9, "disagree": 1}}, "PBE0-D3(BJ) against ωB97M-V": {"on_each_member's_sign": {"agree": 5, "disagree": 0}, "on_each_pair's_order": {"agree": 9, "disagree": 0, "too_close_to_tell": 1}, "mean_difference": 7.8, "mean_absolute_difference_as_percent_of_the_mean_size": 2.9, "mean_absolute_difference_in_changes_between_members_as_percent_of_their_mean_size": 0.7}, "r²SCAN-D4 against ωB97M-V": {"on_each_member's_sign": {"agree": 5, "disagree": 0}, "on_each_pair's_order": {"agree": 9, "disagree": 0, "too_close_to_tell": 1}, "mean_difference": 3.98, "mean_absolute_difference_as_percent_of_the_mean_size": 2.9, "mean_absolute_difference_in_changes_between_members_as_percent_of_their_mean_size": 5.0}, "LC-ωPBE-D3(BJ) against ωB97M-V": {"on_each_member's_sign": {"agree": 5, "disagree": 0}, "on_each_pair's_order": {"agree": 9, "disagree": 0, "too_close_to_tell": 1}, "mean_difference": 0.84, "mean_absolute_difference_as_percent_of_the_mean_size": 1.2, "mean_absolute_difference_in_changes_between_members_as_percent_of_their_mean_size": 2.3}, "CCSD(T) against ωB97M-V": {"on_each_member's_sign": {"agree": 5, "disagree": 0}, "on_each_pair's_order": {"agree": 9, "disagree": 0, "too_close_to_tell": 1}, "mean_difference": -3.6, "mean_absolute_difference_as_percent_of_the_mean_size": 2.3, "mean_absolute_difference_in_changes_between_members_as_percent_of_their_mean_size": 3.4}, "ωB97M-V in C-PCM against ωB97M-V": {"on_each_member's_sign": {"agree": 5, "disagree": 0}, "on_each_pair's_order": {"agree": 9, "disagree": 0, "too_close_to_tell": 1}, "mean_difference": -0.3, "mean_absolute_difference_as_percent_of_the_mean_size": 1.6, "mean_absolute_difference_in_changes_between_members_as_percent_of_their_mean_size": 2.9}}}]}